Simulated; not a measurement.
{"formula": "ZnNiF6", "space_group": "R-3", "property": "electronic permittivity and Born charges", "method": {"name": "HSE06 perturbation theory, with the ions held, on the structure from r²SCAN+U (U = 2.4 eV on Ni)", "program": "dft", "known_error": "In our tests of HSE06 on 19 crystals without moments, the electronic permittivity was typically 2% from the measured one, and at worst 35% too low."}, "notes": ["The indices and the reflectance, at normal incidence, hold well below the gap and above the vibrations, and the polarisability is by Clausius and Mossotti's relation. A single permittivity is a mean over directions, and the single index and the reflectance follow from the mean electronic permittivity. The principal indices are listed lowest first, and the birefringence is their spread.", "Tensors have x along a and y in the plane of a and b, and a Born tensor is that of the atom at its site's listed position, with a row for each direction of the field.", "The structure's stability wasn't tested in HSE06.", "The remaining notes are on the crystal's structure and ground state.", "In a compound of low-spin Fe, Co or Ni without moments, the gap in r²SCAN+U can be too wide as well as too narrow."], "values": {"electronic_permittivity": 3.28, "refractive_index": 1.81, "principal_refractive_indices": [1.796, 1.796, 1.841], "birefringence": 0.045, "reflectance_below_the_gap": 0.083, "electronic_polarisability_Å3_per_formula_unit": 9.12, "electronic_permittivity_tensor": [[3.23, 0, 0], [0, 3.23, 0], [0, 0, 3.39]], "born_charges_e": [{"site": "Zn", "mean": 2.85, "tensor": [[2.73, -0.51, 0], [0.51, 2.73, 0], [0, 0, 3.09]]}, {"site": "Ni", "mean": 2.86, "tensor": [[2.85, 0.45, 0], [-0.45, 2.85, 0], [0, 0, 2.89]]}, {"site": "F", "mean": -0.95, "tensor": [[-0.5, 0.21, 0.15], [0.19, -1.36, -0.79], [0.18, -0.78, -1.0]]}]}, "structure": {"cell": {"a": 4.839, "c": 13.084}, "sites": [["Zn", "3a", 0, 0, 0], ["Ni", "3b", 0, 0, 0.5], ["F", "18f", 0.0175, 0.3087, 0.5788]], "relaxed_in": "r²SCAN+U (U = 2.4 eV on Ni)", "starting_structure": "a calculated one from the Materials Project"}, "ground_state": {"method": "r²SCAN+U", "program": "dft", "energy_above_hull_meV_per_atom": 0, "magnetic_order": "none"}, "run_times": {"this_property": ["HSE06 single point (8 atoms, 4×4×4 k-mesh): 7 s on 16 vCPUs (AMD EPYC).", "HSE06 DFPT permittivity and Born charges with their ground state (8 atoms, 4×4×4 k-mesh, further k-points of its own for the field's response): 28 s on 16 vCPUs (AMD EPYC).", "Together these used 9.3 vCPU-minutes."]}}